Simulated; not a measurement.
{"material": "amorphous B₅₈Si₄₂ at 2.351 g/cm³", "family": "covalent amorphous films", "design": {"base": "B", "second": "Si", "second_percent": 42, "third": null, "third_percent": 0, "fourth": null, "fourth_percent": 0, "packing": 99}, "nominal_atomic_percent": {"B": 58.0, "Si": 42.0}, "method": "One cell of this glass, which learned potentials quenched from the melt and DFT then relaxed. One cell's values scatter about the glass's. Springs hindered gas molecules from forming while it was hot, and where there is Si they also hinder any O from bonding to C or H. The density is an input. So fast a quench leaves far more dangling bonds than a real film has, and the composition may really crystallise or unmix. VASP then calculated the cells in r²SCAN+rVV10 at one k-point, without spin. A cell counts as relaxed if no force is over 0.15 eV/Å. A learned potential proposes how the ions follow a strain or a field, and directions in which it slides are pinned. That can leave one cell's modulus a fifth too high. The moduli are Voigt's averages, an upper bound. Neighbours are counted within 0.4 Å of the sum of their covalent radii but not across four-membered rings, and their means are over the atoms other than hydrogen. The mean bond length averages each kind of bond's median, and leaves out bonds to hydrogen. The formation energy is from the elements' crystals and molecules, whose runs had their own cutoff and k-meshes, with no correction. The electrons' responses are plain r²SCAN's. The spectrum is of independent electrons on a finer mesh, with the empty bands raised by HSE06's shift. The index is at 633 nm, from ε∞ in a finite field, with that spectrum's dispersion. A defect's absorption can pull a cell's index below √ε∞.", "check_against_measurements": {"summary": "Against measurements on deposited films, at their measured densities, this method's mean error, and its root-mean-square error in a change, were: Young's modulus 15% high and 31% (9 cases, and 4 with no value); index 31% high and 76% (10 cases, and 7 with no value); dielectric constant κ 4% low and 23% (13 cases, and 1 with no value). Over amorphous materials of all sorts, they were 1% high and 2% for 50 bond lengths, and 1% high and 13% for 53 coordination numbers. The index did no better than predicting no change. No formation energy or thermal conductivity was compared.", "properties": {"Young's modulus": {"bar": "missed, with an error in a change of 31%, against a bar of 22% and 143% for predicting no change", "least_change_taken_as_resolved": "37%"}, "dielectric constant κ": {"bar": "missed, with an error in a change of 23%, against a bar of 15% and 40% for predicting no change", "least_change_taken_as_resolved": "27%"}, "mean bond length": {"bar": "missed, with an error in a change of 2.7% among films, against a bar of 2% and 22% for predicting no change", "least_change_taken_as_resolved": "4%"}, "mean coordination number": {"bar": "missed, with an error in a change of 13% (15% among films), against a bar of 10% and 69% for predicting no change", "least_change_taken_as_resolved": "17%"}}, "failed": {"refractive index": "an error in a change of 76%, against a bar of 3.5% and 18% for predicting no change"}}, "atoms_in_the_cell": {"B": 58, "Si": 42}, "density_g_per_cm3": 2.351, "mean_coordination": 5.08, "mean_bond_length_angstrom": 2.005, "formation_energy_ev_per_atom": 0.299, "pressure_gpa": -3.229, "hse06_gap_between_levels_at_gamma_ev": 0.437, "failures": ["It gave no response to a field. Its gap in r²SCAN is under 0.25 eV, which is too narrow for a finite field.", "It gave no elastic constants. The learned potential, which proposes the ions' moves, kept sliding into other minima."], "structure_from_the_learned_potential": {"cubic_cell_side_angstrom": 10.846, "positions_angstrom": {"B": [[5.967, 4.546, 10.472], [10.723, 5.34, 4.337], [9.738, 4.26, 3.455], [10.152, 9.909, 7.639], [6.417, 10.353, 6.096], [5.23, 2.992, 10.388], [8.055, 5.471, 2.975], [4.544, 3.779, 5.972], [9.914, 4.223, 0.345], [9.669, 2.803, 6.365], [4.682, 9.619, 6.143], [0.68, 0.35, 9.77], [0.693, 9.89, 8.646], [3.618, 1.654, 7.677], [1.91, 8.486, 1.955], [8.693, 7.448, 0.403], [0.167, 9.132, 1.916], [1.216, 9.538, 4.775], [1.935, 7.237, 3.188], [2.47, 7.459, 8.101], [7.032, 8.626, 3.893], [6.238, 3.935, 6.123], [5.382, 8.139, 3.811], [6.438, 7.494, 5.162], [9.342, 4.789, 1.929], [2.609, 8.883, 3.784], [7.237, 2.539, 8.024], [6.953, 3.274, 9.768], [2.258, 1.187, 6.879], [6.914, 5.054, 9.182], [10.636, 9.816, 3.651], [10.737, 8.403, 4.811], [10.064, 10.294, 9.426], [2.111, 9.087, 8.421], [2.06, 2.402, 8.073], [10.166, 8.191, 3.162], [8.751, 3.516, 7.676], [6.38, 0.602, 4.632], [0.503, 5.124, 10.33], [1.981, 0.905, 10.604], [7.048, 4.226, 7.684], [6.04, 8.573, 6.591], [7.535, 8.836, 5.642], [8.866, 1.834, 7.585], [8.269, 6.168, 1.514], [3.289, 4.966, 5.911], [4.204, 9.291, 4.376], [4.866, 0.034, 4.967], [4.733, 7.979, 5.509], [0.525, 3.443, 10.671], [7.47, 10.206, 4.498], [0.523, 7.417, 2.195], [9.057, 0.226, 8.147], [1.742, 2.521, 0.367], [5.815, 10.008, 3.472], [1.635, 7.799, 4.827], [0.346, 6.932, 3.928], [1.147, 2.102, 9.539]], "Si": [[3.022, 5.743, 2.467], [3.247, 10.257, 10.03], [2.296, 4.536, 0.469], [1.044, 6.048, 8.524], [4.888, 7.127, 2.103], [4.852, 1.986, 1.308], [8.954, 4.669, 9.299], [3.436, 8.272, 0.577], [9.574, 9.45, 0.436], [6.851, 2.583, 4.662], [9.715, 6.603, 7.71], [5.656, 10.285, 9.943], [3.828, 1.746, 5.499], [6.08, 10.841, 1.517], [1.592, 10.348, 2.795], [3.988, 4.68, 9.709], [6.298, 5.352, 1.483], [1.984, 2.28, 4.095], [9.129, 0.303, 3.699], [7.89, 6.922, 9.432], [3.454, 10.37, 7.539], [5.636, 3.506, 2.908], [10.406, 6.362, 0.778], [9.437, 8.533, 6.358], [3.596, 4.119, 4.025], [9.912, 1.588, 9.435], [5.307, 1.722, 8.841], [3.944, 7.082, 9.395], [9.374, 4.969, 5.98], [2.6, 4.294, 7.72], [7.131, 0.436, 7.774], [8.379, 0.493, 1.46], [8.537, 2.578, 0.13], [1.451, 4.471, 5.137], [1.156, 10.393, 6.626], [2.545, 1.444, 1.838], [8.339, 7.784, 2.654], [9.169, 2.551, 4.4], [0.809, 2.623, 6.397], [7.246, 5.54, 5.012], [3.047, 7.007, 6.157], [5.992, 8.191, 8.632]]}}, "structure_relaxed_by_dft": {"cubic_cell_side_angstrom": 10.846, "positions_angstrom": {"B": [[5.907, 4.629, 10.548], [10.695, 5.354, 4.283], [9.599, 4.274, 3.471], [10.084, 9.974, 7.607], [6.398, 10.319, 6.088], [5.313, 2.959, 10.41], [8.061, 5.422, 3.007], [4.476, 3.702, 5.99], [10.005, 4.227, 0.35], [9.822, 2.907, 6.357], [4.655, 9.599, 6.131], [0.541, 0.388, 9.804], [0.598, 9.922, 8.632], [3.593, 1.498, 7.852], [1.932, 8.479, 1.939], [8.694, 7.428, 0.397], [0.196, 9.14, 1.871], [1.223, 9.544, 4.758], [1.94, 7.23, 3.181], [2.467, 7.47, 8.073], [7.039, 8.596, 3.912], [6.182, 3.887, 6.242], [5.379, 8.152, 3.823], [6.434, 7.48, 5.18], [9.389, 4.847, 1.947], [2.616, 8.879, 3.778], [7.208, 2.67, 7.167], [6.994, 3.404, 10.128], [2.274, 1.164, 6.915], [6.919, 4.986, 9.26], [10.656, 9.835, 3.619], [10.731, 8.421, 4.78], [9.955, 10.331, 9.381], [2.017, 9.076, 8.404], [2.12, 2.42, 8.152], [10.172, 8.222, 3.122], [8.749, 3.579, 7.614], [6.345, 0.56, 4.645], [0.623, 5.165, 10.338], [1.89, 0.871, 10.6], [7.114, 4.28, 7.694], [6.041, 8.603, 6.6], [7.531, 8.813, 5.632], [8.923, 1.883, 7.413], [8.27, 6.169, 1.555], [3.248, 4.987, 5.849], [4.193, 9.275, 4.387], [4.823, 0.078, 4.992], [4.715, 7.971, 5.522], [0.615, 3.508, 10.696], [7.486, 10.22, 4.484], [0.538, 7.427, 2.174], [8.954, 0.325, 8.136], [1.788, 2.485, 0.343], [5.801, 9.969, 3.496], [1.628, 7.795, 4.813], [0.328, 6.952, 3.892], [1.128, 2.132, 9.551]], "Si": [[3.042, 5.724, 2.485], [3.104, 10.182, 9.996], [2.38, 4.51, 0.471], [1.082, 6.056, 8.527], [4.902, 7.153, 2.12], [4.878, 1.932, 1.328], [8.876, 4.514, 9.377], [3.436, 8.179, 0.556], [9.573, 9.455, 0.411], [6.91, 2.51, 4.731], [9.764, 6.638, 7.712], [5.505, 10.178, 10.04], [3.782, 1.746, 5.545], [6.05, 10.749, 1.525], [1.621, 10.33, 2.765], [4.046, 4.722, 9.71], [6.265, 5.362, 1.559], [2.021, 2.332, 4.053], [9.143, 0.294, 3.71], [7.901, 6.866, 9.429], [3.416, 10.281, 7.559], [5.733, 3.443, 2.917], [10.407, 6.382, 0.741], [9.433, 8.545, 6.334], [3.709, 4.117, 4.015], [9.837, 1.646, 9.427], [5.34, 1.602, 8.908], [3.949, 7.077, 9.331], [9.422, 5.018, 5.971], [2.681, 4.315, 7.729], [7.09, 0.651, 7.581], [8.359, 0.426, 1.469], [8.551, 2.564, 0.275], [1.472, 4.454, 4.973], [1.16, 10.358, 6.636], [2.56, 1.431, 1.876], [8.336, 7.842, 2.623], [9.226, 2.54, 4.455], [0.93, 2.702, 6.523], [7.249, 5.498, 5.156], [3.019, 7.013, 6.148], [5.998, 8.176, 8.642]]}}, "run_times": ["melt and quenches on learned NEPs in LAMMPS, and an anneal on PET-MAD-S 1.6, 6 runs (100 atoms): 4,937 to 6,107 s each on 4 vCPUs (AMD EPYC).", "r²SCAN+rVV10 relaxation in VASP, 6 runs (100 atoms): 216 to 1,546 s each on 16 vCPUs (AMD EPYC, Intel Xeon).", "r²SCAN response to a field in VASP, with no result, 2 runs: 35 to 40 s each on 16 vCPUs (AMD EPYC).", "r²SCAN+rVV10 elastic constants in VASP, with no result: 256 s on 16 vCPUs (AMD EPYC).", "HSE06 levels in VASP, 4 runs (100 atoms): 44 to 60 s each on 16 vCPUs (AMD EPYC, Intel Xeon).", "r²SCAN optical spectrum in VASP, 4 runs (100 atoms): 162 to 674 s each on 16 vCPUs (AMD EPYC, Intel Xeon).", "r²SCAN response to a field in VASP, 2 runs (100 atoms): 1,306 to 1,549 s each on 16 vCPUs (AMD EPYC).", "r²SCAN+rVV10 force constants in VASP (100 atoms): 462 s on 16 vCPUs (Intel Xeon).", "r²SCAN+rVV10 elastic constants in VASP, 5 runs (100 atoms): 404 to 1,153 s each on 16 vCPUs (AMD EPYC, Intel Xeon).", "a step, with no result: 4,400 s on 16 vCPUs (AMD EPYC)."]}